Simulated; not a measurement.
{"formula": "La5AgTe8", "space_group": "I-4", "property": "electric field gradients and quadrupole couplings", "method": {"name": "r²SCAN+rVV10", "program": "dft", "known_error": "In our tests on 74 crystals, 83 quadrupole couplings of various elements lay typically 10% from the measured ones, and within 25% four times in five, though small ones can be far off."}, "notes": ["The gradients are for atoms at rest. Vzz is the tensor's principal value of largest size. A coupling is the size of eQVzz/h, for the isotope's tabulated quadrupole moment Q (Stone, IAEA, INDC(NDS)-0833, 2021). A site's number counts its element's sites in the structure's order.", "Spin–orbit coupling is left out, which can move the gradients at and beside Te. In our tests it moved some heavy elements' by next to nothing, and Bi's in Bi₂Se₃ by over half.", "The remaining notes are on the crystal's structure and ground state.", "r²SCAN+rVV10 puts Cu's and Ag's filled d levels too high, so such a compound's gap is typically 0.6 to 1.1 eV too narrow, and can close.", "With spin–orbit coupling a gap in r²SCAN+rVV10 is usually too narrow, so it needn't be nearer the real one than the gap without."], "values": {"sites": {"Ag": {"Vzz_1e21_V_per_m2": 5.84, "asymmetry": 0.0}, "La1": {"Vzz_1e21_V_per_m2": 4.44, "asymmetry": 0.0, "Vzz_axis": "along c", "isotope": "139La", "quadrupole_coupling_size_MHz": 22.1, "highest_NQR_line_MHz": 4.74}, "La2": {"Vzz_1e21_V_per_m2": 5.58, "asymmetry": 0.19, "Vzz_axis": "at right angles to c", "isotope": "139La", "quadrupole_coupling_size_MHz": 27.8, "highest_NQR_line_MHz": 5.93}, "Te1": {"Vzz_1e21_V_per_m2": -9.6, "asymmetry": 0.64}, "Te2": {"Vzz_1e21_V_per_m2": -5.25, "asymmetry": 0.06}}}, "structure": {"cell": {"a": 9.544, "c": 9.797}, "sites": [["Ag", "2a", 0, 0, 0], ["La", "2c", 0, 0.5, 0.25], ["La", "8g", 0.1267, 0.2518, 0.6318], ["Te", "8g", 0.0682, 0.313, 0.9571], ["Te", "8g", 0.0784, 0.1796, 0.3136]], "relaxed_in": "r²SCAN+rVV10", "starting_structure": "a calculated one from the Alexandria database"}, "ground_state": {"method": "r²SCAN+rVV10", "program": "dft", "energy_above_hull_meV_per_atom": 35, "magnetic_order": "none"}, "run_times": {"this_property": ["r²SCAN+rVV10 single point with electric field gradients (14 atoms, 96 k-points): 69 s on 4 vCPUs (Intel Xeon)."]}}